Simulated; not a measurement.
{"formula": "Fe2V3P6O24Te", "space_group": "P1", "property": "magnetic ground state among collinear orders", "method": {"name": "r²SCAN+U (U = 2.5 eV on Fe and 1 eV on V)", "program": "dft", "known_error": "On oxides and halides with a U in our tests, it told rightly whether a magnet has a net moment or is an antiferromagnet in 158 of 184, missed measured ordered moments by 0.3 μB on average, and gave an order to 10 of 11 that really have none. Its competing phases and elements may have used any of our builds. Put on one zero, their energies agreed within 0.13 meV per atom in nine of ten, but about one magnetic run in fifty ended in another state."}, "notes": ["The moments are spins alone, and a site's is that within a sphere whose radius is about 0.4 of its atom's shortest bond.", "A label such as Fe1 counts that element's sites, in the structure's order.", "The values with spin–orbit coupling rest on a further run, with no atom moved and the spins started along c. All the others leave it out.", "In our tests on oxides, the gap in r²SCAN with a U missed measured ones by 0.5 eV on average, and was about as often too wide as too narrow.", "With a U, an order of the d orbitals can distort a crystal far more than it really does."], "caution": "Some of these results are doubtful; see the notes after them.", "structure": {"cell": {"a": 8.424, "b": 8.489, "c": 8.495, "alpha": 61.22, "beta": 61.69, "gamma": 61.45}, "sites": [["Fe", "1a", 0, 0, 0], ["Fe", "1a", 0.5001, 0.4968, 0.5061], ["V", "1a", 0.3526, 0.3571, 0.3559], ["V", "1a", 0.6481, 0.6493, 0.6476], ["V", "1a", 0.8607, 0.8618, 0.8611], ["P", "1a", 0.0502, 0.465, 0.7493], ["P", "1a", 0.2543, 0.9435, 0.558], ["P", "1a", 0.4608, 0.7492, 0.0476], ["P", "1a", 0.5544, 0.2539, 0.9394], ["P", "1a", 0.7506, 0.0487, 0.4608], ["P", "1a", 0.9379, 0.5537, 0.2562], ["O", "1a", 0.016, 0.6177, 0.815], ["O", "1a", 0.0539, 0.2673, 0.9157], ["O", "1a", 0.0967, 0.9389, 0.7502], ["O", "1a", 0.1036, 0.4833, 0.3244], ["O", "1a", 0.1904, 0.9432, 0.417], ["O", "1a", 0.2442, 0.4384, 0.5929], ["O", "1a", 0.2609, 0.9148, 0.0552], ["O", "1a", 0.3187, 0.1096, 0.4911], ["O", "1a", 0.4178, 0.7509, 0.5864], ["O", "1a", 0.4204, 0.1944, 0.9214], ["O", "1a", 0.4312, 0.5886, 0.2386], ["O", "1a", 0.4735, 0.3139, 0.1092], ["O", "1a", 0.5052, 0.6909, 0.8824], ["O", "1a", 0.5908, 0.4182, 0.7495], ["O", "1a", 0.5919, 0.2412, 0.4329], ["O", "1a", 0.6137, 0.8116, 0.0204], ["O", "1a", 0.6918, 0.886, 0.4981], ["O", "1a", 0.7443, 0.585, 0.416], ["O", "1a", 0.7488, 0.0941, 0.9418], ["O", "1a", 0.8144, 0.0133, 0.6167], ["O", "1a", 0.8881, 0.5087, 0.6841], ["O", "1a", 0.9178, 0.0589, 0.2632], ["O", "1a", 0.9356, 0.4105, 0.1969], ["O", "1a", 0.9416, 0.7437, 0.0939], ["Te", "1a", 0.1522, 0.153, 0.1485]], "relaxed_in": "r²SCAN+U (U = 2.5 eV on Fe and 1 eV on V)", "starting_structure": "a calculated one from the Materials Project"}, "values": {"magnetic_order": "antiferromagnetic", "kind_of_order_is_decided_in_this_method": false, "net_moment_μB_per_formula_unit": 0.0, "site_moments_μB": {"Fe1": [3.51, -3.51], "Fe2": [3.53, -3.53], "V3": [1.53, -1.53], "V2": [0.85, -0.85], "V1": [1.5, -1.5]}, "with_spin_orbit": {"sizes_of_spin_moments_μB": {"Fe": 3.52, "V": {"from": 0.85, "to": 1.53}}}, "without_it_on_the_same_k_points": {"sizes_of_spin_moments_μB": {"Fe": 3.52, "V": {"from": 0.85, "to": 1.53}}}, "list_of_orders": [{"order": "the ground state's order (spins opposed in none of the Fe1–V3 pairs at 2.85 Å, all of the Fe2–V1 pairs at 2.99 Å, all of the V2–V3 pairs at 4.37 Å, none of the Fe2–V3 pairs at 4.99 Å and none of the Fe1–V1 pairs at 4.99 Å)", "energy_meV_per_magnetic_atom": -2.3}, {"order": "spins opposed in none of the Fe1–V3 pairs at 2.85 Å, all of the Fe2–V1 pairs at 2.99 Å, none of the V2–V3 pairs at 4.37 Å, all of the Fe2–V3 pairs at 4.99 Å and none of the Fe1–V1 pairs at 4.99 Å", "energy_meV_per_magnetic_atom": -1.8}, {"order": "spins opposed in none of the Fe1–V3 pairs at 2.85 Å, all of the Fe2–V1 pairs at 2.99 Å, all of the V2–V3 pairs at 4.37 Å, all of the Fe2–V3 pairs at 4.99 Å and none of the Fe1–V1 pairs at 4.99 Å", "energy_meV_per_magnetic_atom": -1.8}, {"order": "spins opposed in all of the Fe1–V3 pairs at 2.85 Å, all of the Fe2–V1 pairs at 2.99 Å, all of the V2–V3 pairs at 4.37 Å, none of the Fe2–V3 pairs at 4.99 Å and all of the Fe1–V1 pairs at 4.99 Å", "energy_meV_per_magnetic_atom": -1.0}, {"order": "parallel spins", "energy_meV_per_magnetic_atom": 0}, {"order": "Fe opposed to V (spins opposed in all of the Fe1–V3 pairs at 2.85 Å, all of the Fe2–V1 pairs at 2.99 Å, none of the V2–V3 pairs at 4.37 Å, all of the Fe2–V3 pairs at 4.99 Å and all of the Fe1–V1 pairs at 4.99 Å)", "energy_meV_per_magnetic_atom": 0.1}]}, "ground_state": {"method": "r²SCAN+U", "program": "dft", "energy_above_hull_meV_per_atom": 49}, "notes_on_the_results": {"notes": ["By their coarse meshes of k-points, the list's energies can be several meV off.", "The crystal's relaxation began in space group R3 with 36 atoms in the primitive cell, and didn't keep that symmetry.", "The magnetic order is undecided, since the lowest states are too close to rank with confidence. One of them has a net moment of 5.0 μB per formula unit, and the values are for another. Spins are parallel out to 2.85 Å, and opposed in all of the Fe2–V1 pairs at 2.99 Å and in none of the Fe2–V2 pairs at 3.02 Å. The spins form (111) layers 3.2 to 3.7 Å apart, two up and two down.", "This is the lowest state found from 75 collinear starts. The list's distances and energies, per Fe or V atom, are from rougher runs with fewer k-points, on the structure relaxed from parallel spins. With the two compared states relaxed and with the full k-points, this state lies 3.1 meV per Fe or V atom below parallel spins. In the rougher runs, an opposed order at +1.0 meV per Fe or V atom has a gap in r²SCAN+U that is 0.09 eV wider than parallel spins'. The list leaves out further states, from −1.7 up.", "The electrons with a U may settle in several states, and this is the lowest that a search found in this cell. The orbitals with a U have less symmetry than the starting structure, and the atoms were free to follow. A run that starts from free atoms' orbitals, with high parallel spins, ends instead in a metal. That lies 21 meV per atom above the lowest state that a search of the orbitals finds, with both on a starting guess that a learned potential had relaxed and DFT hadn't."]}}